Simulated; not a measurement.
{"formula": "Tl2Ba2CaCu2O8", "space_group": "I4/mmm", "property": "relaxed structure and ground state", "method": {"name": "r²SCAN0", "program": "dft", "in_general": "The crystal is relaxed with density functional theory in a plane-wave PAW code, using r²SCAN0, a hybrid of r²SCAN with a quarter of exact exchange, with spin. DFT starts from a learned potential's guess (PET-MAD or PET-OMat) where that lies near the starting structure, and from the starting structure too where the guess goes far. A few collinear magnetic orders are tried wherever a moment survives, and the relaxation keeps the starting symmetry unless such an order lowers it. All this is at 0 K, for perfectly ordered crystals, without zero-point energy, spin–orbit coupling, a Hubbard U or long-range dispersion forces. Here r²SCAN relaxes each crystal first and searches its magnetic orders. r²SCAN0 then relaxes it again on a coarser k-mesh, and its energy is corrected to the usual mesh by the change that r²SCAN shows between the two. In HSE06, where we tested it, that leaves an error of about 2 meV per atom in an insulator, and up to 20 in a metal. Where both functionals give a crystal no moments and a gap of over 0.15 eV, and r²SCAN shows that the coarser mesh displaces its structure, that is corrected in the same way.", "caveats": ["Spin–orbit coupling, which is left out, may narrow this gap. In our tests on 202 insulators with thallium, pooled over methods from PBE and r²SCAN to hybrids and G₀W₀, it took 0.15 eV off the gap in the median, and up to 1.0."]}, "structure": {"cell": {"a": 3.844, "c": 29.8}, "sites": [["Tl", "4e", 0, 0, 0.2876], ["Ba", "4e", 0, 0, 0.1158], ["Ca", "2a", 0, 0, 0], ["Cu", "4e", 0, 0, 0.4489], ["O", "4e", 0, 0, 0.2205], ["O", "4e", 0, 0, 0.3532], ["O", "8g", 0, 0.5, 0.0522]], "relaxed_in": "r²SCAN0", "starting_structure": "a calculated one from the Materials Project", "before_relaxation": {"space_group": "I4/mmm", "cell": {"a": 3.889, "c": 30.404}, "sites": [["Tl", "4e", 0, 0, 0.2877], ["Ba", "4e", 0, 0, 0.1172], ["Ca", "2a", 0, 0, 0], ["Cu", "4e", 0, 0, 0.4494], ["O", "4e", 0, 0, 0.2193], ["O", "4e", 0, 0, 0.3544], ["O", "8g", 0, 0.5, 0.0521]]}}, "values": {"volume_Å3_per_atom": 14.68, "density_g_per_cm3": 7.38, "formation_energy_eV_per_atom": -1.714, "band_gap_eV": 2.22, "least_direct_gap_eV": 2.67, "magnetic_order": "antiferromagnetic", "net_spin_moment_μB_per_formula_unit": 0.0, "largest_atomic_spin_moment_μB": 0.71}, "notes_on_the_results": {"notes": ["Relaxed Tl₂Ba₂CaCu₂O₈: space group I4/mmm, 15 atoms in the primitive cell, 14.68 Å³ per atom, 7.38 g/cm³", "Neighbours: Tl has 6 O (1 at 1.95, 1 at 2.00 and 4 at 2.73 Å, the nearest two 180° apart). Ba has 9 O (4 at 2.70, 4 at 2.87 and 1 at 3.12 Å). Ca has 8 O at 2.47 Å [CaO₈ cube]. Cu has 4 O at 1.92 Å [CuO₄ square]. O1 has 5 Tl (1 at 2.00 and 4 at 2.73 Å) and 1 Ba at 3.12 Å. O2 has 1 Tl at 1.95 Å and 4 Ba at 2.87 Å. O3 has 2 Cu at 1.92 Å (178° apart), 2 Ca at 2.47 Å and 2 Ba at 2.70 Å. The shortest Cu–Cu distance is 3.05 Å, Ca–Cu 3.12 Å, Ba–Cu 3.33 Å, Ba–Ca 3.45 Å, Tl–Tl 3.52 Å, Ba–Ba 3.84 Å, Ca–Ca 3.84 Å and Tl–Ba 3.96 Å.", "Formation energy: −1.714 eV per atom, from hcp Tl (space group P6_3/mmc), bcc Ba (space group Im-3m), fcc Ca (space group Fm-3m), fcc Cu (space group Fm-3m) and O₂ molecules.", "Magnetism: antiferromagnetic, with no net moment. Spins are opposed in all of the Cu–Cu pairs at 3.05 Å and in all at 3.84 Å. The pairs that O bridges at over 140° are Cu–O–Cu at 3.84 Å (178°), all opposed. The moments within atomic spheres, whose radii are about 0.4 of each atom's shortest bond and so grow with it, are Cu ±0.71 μB. r²SCAN searched the magnetic orders from nine collinear starts, and its best with opposed spins was then relaxed in r²SCAN0, as were parallel spins. In r²SCAN0 it lies 173 meV per Cu below them. r²SCAN ranked the orders without a gap, which changes the couplings, so an order that wasn't tried in r²SCAN0 may lie lower. On r²SCAN0's own k-mesh, which can miss the band edges, the parallel state's gap is 0.96 eV, against this one's 2.22. In r²SCAN itself, the best order with opposed spins lies 33 meV per Cu below parallel spins.", "r²SCAN had relaxed the crystal to 14.78 Å³ per atom.", "Band gap (r²SCAN0): 2.22 eV, indirect. The least direct gap is 2.67 eV. That is in the zone of the magnetic cell, which is twice as large as the crystal's primitive cell and folds its bands. Spin–orbit coupling, which is left out, may narrow this gap. In our tests on 202 insulators with thallium, pooled over methods from PBE and r²SCAN to hybrids and G₀W₀, it took 0.15 eV off the gap in the median, and up to 1.0. On this structure r²SCAN's gap is 0.17 eV, and its least direct gap is 0.93 eV."]}, "run_times": {"this_calculation": ["r²SCAN single point, 7 runs (15 atoms): from 14 s (128 k-points, light settings) to 38 s (81 k-points, spin-polarised, light settings) on 4 vCPUs (Intel Xeon), summing to 2.9 min.", "r²SCAN single point, 15 runs (30 atoms, spin-polarised): from 8 s (64 k-points, light settings) to 44 s (196 k-points) on 16 vCPUs, summing to 5.5 min.", "r²SCAN relaxation, 3 runs (spin-polarised): from 16 s (15 atoms, 200 k-points, 5 steps) to 85 s (30 atoms, 196 k-points, 6 steps) on 16 vCPUs, summing to 2.0 min.", "r²SCAN single point (30 atoms, 196 k-points, spin-polarised): 2.1 min on 16 vCPUs (AMD EPYC).", "r²SCAN relaxation (30 atoms, 196 k-points, spin-polarised, 7 steps): 12 min on 32 vCPUs (Intel Xeon).", "r²SCAN+U single point, 9 runs: from 10 s (15 atoms, 81 k-points, light settings) to 49 s (30 atoms, 24 k-points, spin-polarised, light settings) on 4 vCPUs (Intel Xeon), summing to 3.1 min.", "r²SCAN+U single point, 8 runs (spin-polarised): from 14 s (30 atoms, 64 k-points, light settings) to 2.7 min (15 atoms, 400 k-points) on 16 vCPUs, summing to 6.3 min.", "r²SCAN+U search for the lowest filling of the orbitals, 2 runs (spin-polarised, light settings): 27 s (30 atoms, 9 k-points) and 95 s (15 atoms, 25 k-points) on 4 vCPUs (Intel Xeon).", "r²SCAN0 single point (30 atoms, 32 k-points, spin-polarised): 62 s on 32 vCPUs (AMD EPYC).", "r²SCAN0 single point (30 atoms, 20 k-points, spin-polarised): 2.3 min on 16 vCPUs (Intel Xeon).", "PBEsol+U single point, 3 runs (30 atoms, 9 k-points, spin-polarised): 14 to 19 s each on 4 vCPUs (Intel Xeon), summing to 47 s.", "PBEsol+U search for the lowest filling of the orbitals (30 atoms, 9 k-points, spin-polarised, light settings): 24 s on 4 vCPUs (Intel Xeon).", "r²SCAN0 single point, 3 runs (30 atoms, 32 k-points, spin-polarised): 9.4 to 19 min each on 32 vCPUs, summing to 40 min.", "r²SCAN0 single point, 2 runs (15 atoms, 64 k-points): 66 to 69 min each on 16 vCPUs.", "r²SCAN0 relaxation, 2 runs (30 atoms, 32 k-points, spin-polarised, 6 steps): 3.4 to 6.3 min each on 32 vCPUs.", "r²SCAN single point with band energies, 5 runs (30 atoms, 196 k-points, spin-polarised): from 46 s (bands at 74 k-points) to 2.5 min (bands at 52 k-points) on 16 vCPUs, summing to 7.3 min.", "r²SCAN0 single point with band energies (30 atoms, 20 k-points, bands at 7 k-points, spin-polarised): 3.4 min on 16 vCPUs (Intel Xeon).", "Together these used 78 vCPU-hours."]}}